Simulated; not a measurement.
{"formula": "CaLaAgTe3", "space_group": "P2_1/m", "property": "point defect", "of": {"defect": "Y on Ca's site"}, "method": {"name": "HSE06 supercell at one k-point, with the atoms held where r²SCAN+rVV10 left them after a search in PBEsol, and corrected for its size", "program": "VASP 6.6.1, with our DFT code for the band gap and the permittivities, and pydefect 0.10.1 for the correction"}, "notes": ["Charges from +1 to −1 were calculated, in a supercell of 48 atoms whose images lie 11.7 Å apart. There, at one mean-value k-point, away from Γ, VASP relaxed ten defect structures with PBEsol, and then, with r²SCAN+rVV10, the best at each charge that the defect held. A relaxation stops, often at its first step in the second functional, once it is predicted to gain under 4 meV more in the first or 8 meV in the second, and that gain is counted. One that runs out of steps may have up to 50 meV left. The size correction (after Kumagai and Oba) uses a static permittivity of 12.6 to 17.5 by axis.", "Only the nearest neighbours are listed, so longer bonds may be left out.", "A shallow level's depth isn't the hybrid's own, since the model takes its mass and permittivity from the study in r²SCAN.", "The remaining notes are on the crystal's structure and ground state.", "r²SCAN+rVV10 puts Cu's and Ag's filled d levels too high, so such a compound's gap is typically 0.6 to 1.1 eV too narrow, and can close.", "With spin–orbit coupling a gap in r²SCAN+rVV10 is usually too narrow, so it needn't be nearer the real one than the gap without."], "caution": "Some of these results are doubtful; see the notes after them.", "values": {"host_band_gap_eV": 1.25, "stable_charges": [1, 0], "transition_levels": [{"charges": "+1/0", "above_valence_band_eV": 1.23, "below_conduction_band_eV": 0.03, "kind": "shallow donor"}]}, "structure": {"cell": {"a": 8.944, "b": 4.37, "c": 9.805, "beta": 102.97}, "sites": [["Ag", "2e", 0.0803, 0.25, 0.0794], ["Ca", "2e", 0.6685, 0.25, 0.6651], ["La", "2e", 0.1865, 0.25, 0.7419], ["Te", "2e", 0.0867, 0.25, 0.3697], ["Te", "2e", 0.5815, 0.25, 0.3374], ["Te", "2e", 0.7459, 0.25, 0.9963]], "relaxed_in": "r²SCAN+rVV10", "starting_structure": "a calculated one from the Alexandria database"}, "ground_state": {"method": "r²SCAN+rVV10", "program": "our DFT code", "energy_above_hull_meV_per_atom": 21, "magnetic_order": "none"}, "notes_on_the_results": {"notes": ["VASP then ran HSE06 on two of the defect's structures and on the perfect cell, with the atoms held. Those are the states that were stable in r²SCAN or might become so, and the hybrid hasn't tested any other charge. The valence-band top is the perfect cell's highest level, moved by r²SCAN's step from its k-point to the true top, and the gap of 1.3 eV is HSE06's by our DFT code. These values leave out spin–orbit coupling, which narrows the ground state's gap by 0.20 eV.", "As the Fermi level rises through the gap, the defect's charge goes from +1 to 0. (+1/0) is shallow: no deeper state of its electron was found, and a hydrogen-like model with a calculated band mass of 0.41 free-electron masses binds it by roughly 0.025 eV. No negative state was found to be stable in the gap.", "Counting from the valence-band top, the study from r²SCAN+rVV10's energies, in the same gap, has (+1/0) shallow, about 0.025 eV from the conduction-band bottom by a hydrogen-like model.", "At a charge of +1, it has 6 Te at 3.05 to 3.11 Å and 2 Ag at 3.65 Å, where Ca had 6 Te at 3.12 to 3.17 Å and 2 Ag at 3.68 Å.", "In HSE06 some of the charge is in a band at a charge of 0, so that state is left out.", "Much of the conduction-band bottom lies on La, whose 4f levels r²SCAN+rVV10 misplaces, so the defect's levels are less sure than usual. At a charge of −1 the extra electrons spread widely from each of the search's usual starting structures that settled in PBEsol, whose conduction band lies too low. So four distorted starting structures were relaxed again at a k-point where that band lies 0.46 eV higher. None gave a settled structure with those electrons localised in the gap. A DX centre isn't ruled out.", "These further numbers aren't settled. A state at a charge of 0 isn't counted, since some of the charge is in a band. If it is counted, then by HSE06's own states, at +1 and 0, (+1/0) lies 0.16 eV inside the conduction band. The energy of so spread an electron depends on the cell. At its one k-point, the perfect crystal's lowest empty level lies 0.45 eV above the conduction-band bottom, and the electron gains up to 0.09 eV by exchange with itself."], "on_the_method": {"known_error": "Twenty donors' levels were 0.13 eV from measured ones on average, but the eight deeper than 0.1 eV were 0.3 off and the worst 1.2."}}, "run_times": {"this_property": ["Our DFT code, r²SCAN single point, 2 runs (12 atoms): 14 s (24 k-points) and 23 s (100 k-points) on 4 vCPUs (AMD EPYC).", "Our DFT code, r²SCAN single point with band energies, 2 runs (12 atoms, 72 k-points): 11 s (bands at 33 k-points) and 19 s (bands at 124 k-points) on 16 vCPUs (AMD EPYC).", "Our DFT code, r²SCAN single point with band energies, 2 runs (12 atoms): 15 s (48 k-points, bands at 4 k-points) and 20 s (72 k-points, bands at 22 k-points) on 4 vCPUs.", "Our DFT code, HSE06 single point with band energies (12 atoms, 48 k-points, bands at 3 k-points): 2.3 min on 32 vCPUs (Intel Xeon).", "Our DFT code, HSE06 single point (12 atoms, 48 k-points): 97 s on 32 vCPUs (Intel Xeon).", "Our DFT code, r²SCAN DFPT Γ-point phonons, permittivity and Born charges with their ground state (12 atoms, 72 k-points, further k-points of its own for the field's response): 1.9 min on 16 vCPUs (AMD EPYC).", "pydefect, finite-size charge corrections, 10 runs: 2 to 3 s each on 4 vCPUs, summing to 21 s.", "Its runs, timed or not, include those on the perfect crystal, and the semilocal search for the defect's structures."]}}